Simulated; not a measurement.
{"formula": "TiCuSn", "space_group": "I4/mmm", "property": "optical response and colour of a metal", "method": {"name": "r²SCAN", "program": "dft", "known_error": "In our tests on 21 metals, its reflectance near 633 nm missed the measured one by 4 percentage points in the median, but by 19 to 28 in copper, TiN and AuAl₂, and in an earlier test by 38 in VN."}, "notes": ["The spectrum is that of independent particles, without local fields or spin–orbit coupling. The free electrons' damping isn't calculated, but taken as 0.1 eV. The transitions between bands are smeared by 0.1 eV, and their lifetimes, which would smooth peaks and dips, are left out.", "A reflectance is a flat surface's at normal incidence, and the colour is that of its mirror reflection in daylight. They and ε are means over polarisations. The film is free-standing and has that mean ε, and the sunlight is AM1.5G. The sphere is far smaller than the wavelength, and a value for a range is a mean over photon energy. The dip is the lowest clear local minimum from 390 to 750 nm, and its place is only rough.", "r²SCAN puts the filled d bands of Cu too high, so any transitions from them begin too low, in a true metal by some tenths of an eV.", "The lowest plasmon is taken as the first energy at which ε₁ rises through zero with an ε₂ under 2, or under 5 if that zero is sharp. The strongest peak of energy loss can lie far higher. Over 8 eV ε₁ often grazes zero, so the plasmon can be many eV wide, and another zero could have counted. Its energy hasn't been tested against measurement."], "structure": {"cell": {"a": 3.897, "c": 13.628}, "sites": [["Ti", "4e", 0, 0, 0.16], ["Cu", "4c", 0, 0.5, 0], ["Sn", "4e", 0, 0, 0.3649]], "relaxed_in": "r²SCAN", "starting_structure": "a guess, made by putting other elements into a known structure and scaling its cell"}, "values": {"unscreened_plasma_energy_of_free_electrons_eV": 3.36, "least_unscreened_plasma_energy_over_polarisations_eV": 2.63, "polarisation_of_plasmon_and_onset": "across c", "lowest_plasmon_eV": 15.57, "interband_onset_eV": null, "reflectance_percent": {"450 nm": 41, "550 nm": 48, "633 nm": 54, "650 nm": 54}, "permittivity_at_633_nm": {"ε1": -0.51, "ε2": 19}, "dip_in_reflectance": {"wavelength_nm": 460, "reflectance_percent": 40}, "interband_ε2": {"0.5 eV": 33, "0.75 eV": 23, "1 eV": 24, "1.25 eV": 28, "1.5 eV": 28, "2 eV": 18, "3 eV": 15, "5 eV": 11}, "plasmonic_quality_−ε1/ε2_at_633_nm": 0.03, "colour_CIELAB": {"L*": 75, "a*": 2, "b*": 8, "C*": 8}, "sunlight_absorbed_by_an_opaque_piece_percent": 48, "daylight_through_a_10_nm_film_percent": 29, "width_of_hyperbolic_range_eV": 0.0, "absorption_of_a_small_sphere_in_water_um2_per_um3": {"400 to 700 nm": 15, "700 to 1350 nm": 4.6}, "mean_interband_ε2_from_800_to_2500_nm": 26}, "ground_state": {"method": "r²SCAN", "program": "dft", "energy_above_hull_meV_per_atom": 71, "magnetic_order": "none"}, "notes_on_the_results": {"notes": ["The free electrons' plasma energy is 3.36 eV (3.7 across c and 2.6 along c). The plasmon is given for light polarised across c, where the crystal conducts best. That polarisation's ε₁ first rises through zero at 0.76 eV, but with an ε₂ of 20 that is too damped to count as a plasmon. The lowest zero that is sharp, or has little loss, is the plasmon at 15.57 eV.", "Up to 8 eV, the mean ε₂ of the transitions between bands has a local peak of 30 at 1.4 eV. For light polarised across c, the ε₂ of the transitions between bands is already over 1 at 0.3 eV, the lowest energy that is looked at, so no onset is given. A clear window, in which it stays under 1 just above the plasmon, is looked for only where the plasmon lies under 5 eV.", "At 633 nm, by axis, ε is −1.5 + 20i across c and 1.4 + 18i along c. Depending on the polarisation, it reflects 55% across c and 51% along c, a contrast of 4 points.", "The absorption of a small sphere of it in water has no strong, clear peak between 0.5 and 5 eV, but rises to 49 μm² per μm³ by 5 eV. The sphere's plasmon needs ε₁ near −3.5 and a small ε₂.", "From 4.21 eV to 5.28 eV, ε₁ is negative for one polarisation and positive for another, and that is the widest of several such stretches. But to count as hyperbolic it has to be larger in size than ε₂ in both, and no such range is 0.05 eV wide. Within that stretch it comes nearest at 4.52 eV, where ε is −2.7 + 11i across c and 3.5 + 10i along c.", "The remaining notes are on the crystal's structure and ground state.", "Another structure of this formula, one from the Materials Project in space group P6_3mc, lies 62 meV per atom below the crystal."]}, "run_times": {"this_property": ["r²SCAN single point with independent-particle optics (6 atoms, 576 k-points, 88 bands, k·p interpolation between the k-points): 60 s on 4 vCPUs (Intel Xeon)."]}}